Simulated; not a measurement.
{"material": "amorphous Y₀.₆Ga₀.₄O₁.₅ on Ge", "family": "amorphous insulators on silicon, germanium and other cubic channels", "design": {"channel": "Ge", "host": "Y", "guest": "Ga", "share": 0.4, "nitrogen": 0}, "what": "one periodic stack of amorphous Y₀.₆Ga₀.₄O₁.₅ and Ge(001), with two interfaces", "formula": "Ga21Y31Ge88O94", "method": "A stack is periodic, with two abrupt interfaces on Ge(001), and has no native oxide, interlayer, hydrogen or fixed charge. The insulator has just enough extra anions to take the electrons of the faces' cut bonds. The insulator was melted and quenched between the faces by the learned potential PET-MAD, with every mass set to 25 u, under restraints that keep the channel whole, its back bonds free of anions, the anions apart and the film unpolarised. Then r²SCAN relaxed it for up to about eight steps at one k-point, with the channel's inner planes held, and lined up the two sides by the potentials at their atoms. The insulator's edges are medians over 6 cells of the glass alone, which PET-MAD quenched and r²SCAN relaxed. They are from PBE0 with 1/ε∞ of exact exchange, in one snapshot of PET-MAD's zero-point and 300 K vibrations. The channel's edges are HSE06's at r²SCAN's lattice, with the valence edge raised as spin–orbit coupling raises r²SCAN's. The code is our DFT code, but for the channel's lattice and spin–orbit shift and the glass's ε∞, which are VASP's.", "check_against_measurements": {"summary": "This method failed its check, against internal photoemission from one group on 12 channels and photoemission from seven groups on silicon. Between channels, a change in the insulator's conduction edge over the channel's valence edge was 0.68 eV off (root mean square), where 0.5 was allowed and predicting no change gives 0.70. A change of insulator was 0.69 eV off for electrons, against 0.64, and 0.87 for holes, against 0.92. Without silica, both were about twice as far off as predicting no change. Against internal photoemission, the conduction edges of insulators other than silica lay 0.5 eV too low on silicon, on average, and 0.5 eV too high on germanium. Barriers for holes were 0.7 eV too high on average, and Al₂O₃'s and HfO₂'s on silicon 0.9 to 2.3 eV too high. Nine of the alloy channels weren't compared, SiGe among them. The channel's gap, which the barrier for electrons subtracts, is unchecked, as are the density, the permittivity and the bonds.", "properties": {}}, "caveats": ["The potential feels no long-range field, and it sets where the ions near the interface end up, and so the interface's dipole. Melting eight pairs again in r²SCAN moved their mean barriers by up to 0.7 eV, and the standard errors leave that out.", "A stack has a gap if r²SCAN gives it over 0.3 eV at its one k-point. The others are averaged in, and the mean is unsound if they are the majority.", "By our own rule, a cell is partly crystallised if its cations' strongest Bragg peak is over half a perfect crystal's. Glassy ones have 0.15 to 0.4 of it, and some lie between.", "The hybrid's gaps of these glasses can miss those of real films by about 2 eV either way. Silica's is 9.9 eV against a measured 8.9 (Afanas'ev and Stesmans, 2000)."], "this_stack": {"electron_barrier_ev": 2.087, "hole_barrier_ev": 2.776, "r2scan_gap_at_one_k_point_ev": 0.849}, "mean_of_all_stacks": {"electron_barrier_ev": 1.95, "hole_barrier_ev": 2.913, "percent_with_a_gap": 100.0}, "partly_crystallised": false, "strongest_bragg_peak_of_the_cations": 0.311, "mean_atom_of_the_channel_faces": {"bonds_to_insulator_anions": 2.0, "bonds_to_insulator_cations": 0.0, "bonds_along_the_face": 0.0, "share_with_under_four_bonds": 0.0}, "largest_force_left_ev_angstrom": 0.066, "quench_ps": 14.4, "structure_from_learned_potential": {"lattice_angstrom": [[11.361, 0.0, 0.0], [0.0, 11.361, 0.0], [0.0, 0.0, 32.153]], "sites_fractional": [["Ge", 0.0268, 0.0216, 0.4409], ["Ge", 0.2419, 0.2415, 0.4429], ["Ge", 0.0238, 0.5257, 0.4349], ["Ge", 0.2359, 0.7216, 0.4473], ["Ge", 0.5184, 0.0177, 0.4433], ["Ge", 0.7379, 0.2237, 0.4428], ["Ge", 0.5122, 0.5182, 0.4442], ["Ge", 0.7374, 0.7338, 0.4516], ["Ge", 0.1324, 0.378, 0.3965], ["Ge", 0.3792, 0.1274, 0.3988], ["Ge", 0.1322, 0.8686, 0.4013], ["Ge", 0.3752, 0.626, 0.3987], ["Ge", 0.6305, 0.3777, 0.4016], ["Ge", 0.8814, 0.1247, 0.3968], ["Ge", 0.6325, 0.8736, 0.4025], ["Ge", 0.8761, 0.6398, 0.3989], ["Ge", 0.0024, 0.2543, 0.3535], ["Ge", 0.2522, 0.9992, 0.3556], ["Ge", 0.0017, 0.758, 0.3541], ["Ge", 0.2562, 0.5012, 0.3531], ["Ge", 0.5037, 0.2545, 0.3553], ["Ge", 0.7518, 0.9976, 0.3548], ["Ge", 0.5027, 0.754, 0.3559], ["Ge", 0.754, 0.5037, 0.3558], ["Ge", 0.125, 0.125, 0.3092], ["Ge", 0.375, 0.375, 0.3092], ["Ge", 0.125, 0.625, 0.3092], ["Ge", 0.375, 0.875, 0.3092], ["Ge", 0.625, 0.125, 0.3092], ["Ge", 0.875, 0.375, 0.3092], ["Ge", 0.625, 0.625, 0.3092], ["Ge", 0.875, 0.875, 0.3092], ["Ge", 0.0, 0.0, 0.265], ["Ge", 0.25, 0.25, 0.265], ["Ge", 0.0, 0.5, 0.265], ["Ge", 0.25, 0.75, 0.265], ["Ge", 0.5, 0.0, 0.265], ["Ge", 0.75, 0.25, 0.265], ["Ge", 0.5, 0.5, 0.265], ["Ge", 0.75, 0.75, 0.265], ["Ge", 0.125, 0.375, 0.2208], ["Ge", 0.375, 0.125, 0.2208], ["Ge", 0.125, 0.875, 0.2208], ["Ge", 0.375, 0.625, 0.2208], ["Ge", 0.625, 0.375, 0.2208], ["Ge", 0.875, 0.125, 0.2208], ["Ge", 0.625, 0.875, 0.2208], ["Ge", 0.875, 0.625, 0.2208], ["Ge", 0.0, 0.25, 0.1767], ["Ge", 0.25, 0.0, 0.1767], ["Ge", 0.0, 0.75, 0.1767], ["Ge", 0.25, 0.5, 0.1767], ["Ge", 0.5, 0.25, 0.1767], ["Ge", 0.75, 0.0, 0.1767], ["Ge", 0.5, 0.75, 0.1767], ["Ge", 0.75, 0.5, 0.1767], ["Ge", 0.125, 0.125, 0.1325], ["Ge", 0.375, 0.375, 0.1325], ["Ge", 0.125, 0.625, 0.1325], ["Ge", 0.375, 0.875, 0.1325], ["Ge", 0.625, 0.125, 0.1325], ["Ge", 0.875, 0.375, 0.1325], ["Ge", 0.625, 0.625, 0.1325], ["Ge", 0.875, 0.875, 0.1325], ["Ge", 0.0043, 0.9958, 0.0866], ["Ge", 0.2516, 0.2488, 0.0863], ["Ge", 0.9997, 0.5005, 0.0888], ["Ge", 0.2482, 0.7526, 0.0894], ["Ge", 0.4965, 0.0073, 0.0892], ["Ge", 0.7482, 0.2522, 0.0872], ["Ge", 0.5053, 0.4984, 0.0863], ["Ge", 0.7549, 0.7464, 0.0856], ["Ge", 0.125, 0.3783, 0.0456], ["Ge", 0.3807, 0.1295, 0.0398], ["Ge", 0.138, 0.8769, 0.0406], ["Ge", 0.3725, 0.6276, 0.0481], ["Ge", 0.6358, 0.3819, 0.0382], ["Ge", 0.8762, 0.1232, 0.0462], ["Ge", 0.6258, 0.8853, 0.0486], ["Ge", 0.8842, 0.6166, 0.0392], ["Ge", 0.9998, 0.2492, 0.0044], ["Ge", 0.2912, 0.9748, 0.9939], ["Ge", 0.0371, 0.7253, 0.9986], ["Ge", 0.2467, 0.5094, 0.0036], ["Ge", 0.5157, 0.2479, 0.9941], ["Ge", 0.7312, 0.0214, 0.0026], ["Ge", 0.492, 0.7657, 0.0098], ["Ge", 0.8031, 0.4586, 0.9907], ["Y", 0.0535, 0.4396, 0.7841], ["O", 0.7541, 0.7642, 0.885], ["O", 0.9886, 0.5148, 0.6391], ["O", 0.2395, 0.2315, 0.5828], ["Y", 0.8817, 0.1955, 0.7276], ["Y", 0.8006, 0.4965, 0.6111], ["O", 0.9768, 0.0415, 0.8058], ["O", 0.3438, 0.5869, 0.6613], ["Ga", 0.3335, 0.6478, 0.609], ["O", 0.7808, 0.1817, 0.7875], ["Ga", 0.0111, 0.4346, 0.6883], ["O", 0.7993, 0.7374, 0.7876], ["Y", 0.6568, 0.1299, 0.9107], ["O", 0.6024, 0.3898, 0.7883], ["O", 0.3733, 0.8102, 0.6093], ["O", 0.4366, 0.3379, 0.8555], ["O", 0.0712, 0.7572, 0.7808], ["O", 0.3345, 0.9468, 0.8373], ["O", 0.7605, 0.7603, 0.5045], ["O", 0.6171, 0.134, 0.462], ["Ga", 0.9029, 0.1172, 0.5207], ["Y", 0.6512, 0.6396, 0.9216], ["Ga", 0.3628, 0.1421, 0.6127], ["Y", 0.3732, 0.1506, 0.8512], ["Y", 0.1812, 0.1436, 0.7491], ["O", 0.7999, 0.0595, 0.5595], ["O", 0.4003, 0.8631, 0.9765], ["O", 0.4837, 0.9826, 0.4945], ["O", 0.5207, 0.3047, 0.5579], ["O", 0.3247, 0.7799, 0.7237], ["O", 0.4742, 0.0118, 0.6335], ["O", 0.6956, 0.9481, 0.8081], ["O", 0.1445, 0.8751, 0.6578], ["O", 0.9969, 0.7764, 0.9487], ["O", 0.1206, 0.3163, 0.667], ["Y", 0.0641, 0.3185, 0.5936], ["O", 0.2667, 0.0151, 0.9408], ["O", 0.2745, 0.7378, 0.8819], ["Y", 0.3986, 0.4184, 0.7898], ["O", 0.897, 0.3373, 0.9758], ["Y", 0.377, 0.8793, 0.5411], ["O", 0.5594, 0.7824, 0.7675], ["O", 0.4594, 0.5786, 0.8223], ["O", 0.3359, 0.2644, 0.7368], ["O", 0.6802, 0.2881, 0.864], ["O", 0.5001, 0.0508, 0.8905], ["Ga", 0.5779, 0.4274, 0.8585], ["O", 0.6978, 0.5375, 0.858], ["O", 0.4256, 0.2819, 0.6377], ["O", 0.959, 0.9945, 0.4894], ["O", 0.7231, 0.493, 0.5481], ["Y", 0.6398, 0.706, 0.8281], ["O", 0.6664, 0.6053, 0.7062], ["O", 0.4003, 0.0789, 0.5593], ["O", 0.1473, 0.1166, 0.459], ["O", 0.7671, 0.9762, 0.9525], ["O", 0.5051, 0.5069, 0.9061], ["Y", 0.6331, 0.0487, 0.6733], ["O", 0.8642, 0.3824, 0.7069], ["O", 0.1288, 0.6135, 0.4638], ["Y", 0.401, 0.9029, 0.7727], ["O", 0.2836, 0.2782, 0.4942], ["Ga", 0.7112, 0.8583, 0.762], ["O", 0.2778, 0.5044, 0.896], ["O", 0.4635, 0.4913, 0.4947], ["O", 0.7129, 0.9126, 0.6276], ["Y", 0.8676, 0.3939, 0.5225], ["O", 0.6134, 0.2184, 0.7132], ["Y", 0.9412, 0.9469, 0.6623], ["Ga", 0.9429, 0.7088, 0.8121], ["Ga", 0.3871, 0.3907, 0.9195], ["O", 0.2156, 0.4613, 0.5946], ["O", 0.6327, 0.1377, 0.9832], ["Ga", 0.6441, 0.2437, 0.8074], ["O", 0.0782, 0.0529, 0.883], ["O", 0.9353, 0.5478, 0.8214], ["O", 0.591, 0.6858, 0.981], ["Ga", 0.0494, 0.159, 0.8387], ["Y", 0.3574, 0.4023, 0.5463], ["O", 0.1962, 0.9437, 0.5601], ["Y", 0.1364, 0.9148, 0.8213], ["Y", 0.1146, 0.6614, 0.9057], ["O", 0.7939, 0.2262, 0.4952], ["O", 0.3071, 0.7774, 0.4901], ["O", 0.4516, 0.4687, 0.724], ["O", 0.5716, 0.8224, 0.5608], ["Y", 0.1129, 0.7365, 0.7159], ["O", 0.4313, 0.5771, 0.5712], ["O", 0.4958, 0.272, 0.9401], ["O", 0.5424, 0.7992, 0.6695], ["Y", 0.3187, 0.4, 0.6765], ["Y", 0.3986, 0.8864, 0.8993], ["Ga", 0.5725, 0.3092, 0.6134], ["O", 0.0365, 0.0817, 0.7039], ["O", 0.7476, 0.9236, 0.7126], ["Y", 0.195, 0.1196, 0.532], ["Ga", 0.0889, 0.5653, 0.5949], ["Ga", 0.122, 0.8541, 0.5996], ["O", 0.0218, 0.2217, 0.5327], ["O", 0.0787, 0.1568, 0.9715], ["Ga", 0.8157, 0.0475, 0.8194], ["O", 0.0432, 0.4886, 0.8977], ["O", 0.6489, 0.1652, 0.6086], ["Ga", 0.1622, 0.3964, 0.8721], ["Ga", 0.1591, 0.1328, 0.9239], ["O", 0.5119, 0.7387, 0.883], ["O", 0.9893, 0.4917, 0.5594], ["O", 0.7555, 0.6816, 0.607], ["O", 0.007, 0.786, 0.8602], ["Y", 0.7911, 0.8446, 0.5688], ["O", 0.4547, 0.0205, 0.7218], ["O", 0.6193, 0.6278, 0.4622], ["O", 0.1746, 0.698, 0.5932], ["O", 0.6501, 0.4167, 0.644], ["O", 0.9271, 0.4419, 0.4637], ["Y", 0.4765, 0.6608, 0.7107], ["O", 0.2148, 0.4289, 0.8169], ["O", 0.037, 0.2702, 0.7566], ["O", 0.8201, 0.1166, 0.6656], ["O", 0.2646, 0.1004, 0.6591], ["O", 0.7834, 0.5037, 0.939], ["O", 0.1508, 0.6206, 0.9774], ["O", 0.5006, 0.1627, 0.7966], ["O", 0.201, 0.1491, 0.8167], ["Y", 0.5935, 0.6221, 0.5359], ["Ga", 0.4743, 0.1757, 0.7384], ["O", 0.0107, 0.1269, 0.6153], ["Y", 0.8686, 0.4411, 0.8743], ["O", 0.8595, 0.31, 0.5916], ["Ga", 0.112, 0.1482, 0.6583], ["Y", 0.7453, 0.7474, 0.6725], ["Ga", 0.8206, 0.1608, 0.6094], ["O", 0.9372, 0.7746, 0.6909], ["Y", 0.6545, 0.4192, 0.7151], ["Y", 0.336, 0.9155, 0.6716], ["Y", 0.5799, 0.1283, 0.5398], ["Ga", 0.3908, 0.6168, 0.8735], ["O", 0.2388, 0.2611, 0.8989], ["O", 0.9612, 0.8653, 0.5982], ["O", 0.1009, 0.5284, 0.7231], ["O", 0.3342, 0.4139, 0.9748], ["O", 0.8091, 0.0587, 0.8758], ["O", 0.0102, 0.3114, 0.8483], ["Ga", 0.5429, 0.8602, 0.6162], ["O", 0.2153, 0.9586, 0.7604], ["Y", 0.8799, 0.8896, 0.9036]]}, "structure_after_r2scan": {"lattice_angstrom": [[11.361, 0.0, 0.0], [0.0, 11.361, 0.0], [0.0, 0.0, 32.153]], "sites_fractional": [["Ge", 0.0182, 0.0175, 0.4388], ["Ge", 0.2349, 0.2359, 0.4415], ["Ge", 0.0166, 0.5223, 0.4337], ["Ge", 0.2294, 0.7171, 0.4449], ["Ge", 0.5091, 0.0129, 0.4411], ["Ge", 0.7291, 0.2161, 0.4406], ["Ge", 0.5048, 0.5134, 0.4439], ["Ge", 0.7271, 0.7281, 0.4502], ["Ge", 0.1268, 0.3753, 0.3964], ["Ge", 0.3738, 0.1258, 0.3974], ["Ge", 0.1266, 0.8662, 0.4006], ["Ge", 0.3708, 0.6215, 0.3979], ["Ge", 0.626, 0.3753, 0.402], ["Ge", 0.8753, 0.122, 0.3954], ["Ge", 0.6257, 0.8698, 0.4019], ["Ge", 0.8705, 0.6366, 0.3983], ["Ge", 0.9995, 0.2516, 0.3528], ["Ge", 0.2481, 0.9967, 0.3545], ["Ge", 0.998, 0.7545, 0.3533], ["Ge", 0.2521, 0.4972, 0.3523], ["Ge", 0.5017, 0.2523, 0.3545], ["Ge", 0.7476, 0.9934, 0.3538], ["Ge", 0.499, 0.7496, 0.3548], ["Ge", 0.7504, 0.5006, 0.3552], ["Ge", 0.125, 0.125, 0.3092], ["Ge", 0.375, 0.375, 0.3092], ["Ge", 0.125, 0.625, 0.3092], ["Ge", 0.375, 0.875, 0.3092], ["Ge", 0.625, 0.125, 0.3092], ["Ge", 0.875, 0.375, 0.3092], ["Ge", 0.625, 0.625, 0.3092], ["Ge", 0.875, 0.875, 0.3092], ["Ge", 0.0, 0.0, 0.265], ["Ge", 0.25, 0.25, 0.265], ["Ge", 0.0, 0.5, 0.265], ["Ge", 0.25, 0.75, 0.265], ["Ge", 0.5, 0.0, 0.265], ["Ge", 0.75, 0.25, 0.265], ["Ge", 0.5, 0.5, 0.265], ["Ge", 0.75, 0.75, 0.265], ["Ge", 0.125, 0.375, 0.2208], ["Ge", 0.375, 0.125, 0.2208], ["Ge", 0.125, 0.875, 0.2208], ["Ge", 0.375, 0.625, 0.2208], ["Ge", 0.625, 0.375, 0.2208], ["Ge", 0.875, 0.125, 0.2208], ["Ge", 0.625, 0.875, 0.2208], ["Ge", 0.875, 0.625, 0.2208], ["Ge", 0.0, 0.25, 0.1767], ["Ge", 0.25, 0.0, 0.1767], ["Ge", 0.0, 0.75, 0.1767], ["Ge", 0.25, 0.5, 0.1767], ["Ge", 0.5, 0.25, 0.1767], ["Ge", 0.75, 0.0, 0.1767], ["Ge", 0.5, 0.75, 0.1767], ["Ge", 0.75, 0.5, 0.1767], ["Ge", 0.125, 0.125, 0.1325], ["Ge", 0.375, 0.375, 0.1325], ["Ge", 0.125, 0.625, 0.1325], ["Ge", 0.375, 0.875, 0.1325], ["Ge", 0.625, 0.125, 0.1325], ["Ge", 0.875, 0.375, 0.1325], ["Ge", 0.625, 0.625, 0.1325], ["Ge", 0.875, 0.875, 0.1325], ["Ge", 0.0029, 0.9957, 0.087], ["Ge", 0.2508, 0.2488, 0.0867], ["Ge", 0.9981, 0.5015, 0.0888], ["Ge", 0.2474, 0.7523, 0.0891], ["Ge", 0.4956, 0.0076, 0.089], ["Ge", 0.7463, 0.2527, 0.0879], ["Ge", 0.5033, 0.5003, 0.0863], ["Ge", 0.7525, 0.7476, 0.0859], ["Ge", 0.1229, 0.3776, 0.0461], ["Ge", 0.3751, 0.127, 0.0389], ["Ge", 0.132, 0.8737, 0.0397], ["Ge", 0.3693, 0.6268, 0.0464], ["Ge", 0.6323, 0.3806, 0.0384], ["Ge", 0.8714, 0.1217, 0.0471], ["Ge", 0.6234, 0.8847, 0.0477], ["Ge", 0.8803, 0.6175, 0.0387], ["Ge", 0.9931, 0.2504, 0.0065], ["Ge", 0.2804, 0.9741, 0.993], ["Ge", 0.032, 0.7226, 0.997], ["Ge", 0.241, 0.5071, 0.0026], ["Ge", 0.5162, 0.2418, 0.996], ["Ge", 0.7305, 0.0197, 0.002], ["Ge", 0.4854, 0.7696, 0.0088], ["Ge", 0.797, 0.4595, 0.9912], ["Y", 0.0345, 0.4221, 0.7858], ["O", 0.7485, 0.7649, 0.883], ["O", 0.9694, 0.5057, 0.6408], ["O", 0.2225, 0.2204, 0.5801], ["Y", 0.8575, 0.1798, 0.7258], ["Y", 0.784, 0.4838, 0.6102], ["O", 0.9436, 0.0244, 0.8061], ["O", 0.3205, 0.5801, 0.6609], ["Ga", 0.3159, 0.6383, 0.6079], ["O", 0.7468, 0.1625, 0.7838], ["Ga", 0.989, 0.4171, 0.6888], ["O", 0.7888, 0.7373, 0.7859], ["Y", 0.6353, 0.1325, 0.9087], ["O", 0.5872, 0.3868, 0.7873], ["O", 0.3554, 0.7997, 0.6075], ["O", 0.423, 0.3283, 0.86], ["O", 0.0573, 0.7534, 0.7768], ["O", 0.3148, 0.9385, 0.8365], ["O", 0.7531, 0.7592, 0.5024], ["O", 0.6082, 0.128, 0.4599], ["Ga", 0.8883, 0.1084, 0.5188], ["Y", 0.6474, 0.6398, 0.92], ["Ga", 0.3437, 0.1299, 0.6109], ["Y", 0.3451, 0.1449, 0.8507], ["Y", 0.1578, 0.1363, 0.7484], ["O", 0.7832, 0.0504, 0.557], ["O", 0.3912, 0.8655, 0.976], ["O", 0.469, 0.979, 0.4919], ["O", 0.5056, 0.2951, 0.5558], ["O", 0.3067, 0.7689, 0.7233], ["O", 0.4544, 0.0003, 0.6324], ["O", 0.6601, 0.9314, 0.8053], ["O", 0.1265, 0.8605, 0.6561], ["O", 0.9905, 0.7702, 0.9469], ["O", 0.0992, 0.3018, 0.6663], ["Y", 0.0475, 0.304, 0.5925], ["O", 0.2453, 0.0062, 0.9398], ["O", 0.2662, 0.727, 0.8841], ["Y", 0.384, 0.3991, 0.7873], ["O", 0.8915, 0.3391, 0.9777], ["Y", 0.3633, 0.8721, 0.5393], ["O", 0.5425, 0.7641, 0.7647], ["O", 0.4478, 0.5559, 0.8242], ["O", 0.3116, 0.2526, 0.734], ["O", 0.663, 0.2876, 0.862], ["O", 0.4775, 0.0518, 0.8891], ["Ga", 0.5603, 0.433, 0.854], ["O", 0.6864, 0.5381, 0.8567], ["O", 0.4054, 0.2718, 0.635], ["O", 0.9538, 0.9898, 0.4879], ["O", 0.7105, 0.4826, 0.5467], ["Y", 0.6325, 0.7095, 0.8275], ["O", 0.6476, 0.5926, 0.7024], ["O", 0.3853, 0.0688, 0.5577], ["O", 0.1407, 0.1102, 0.4562], ["O", 0.7718, 0.9728, 0.9531], ["O", 0.4985, 0.5087, 0.9064], ["Y", 0.6132, 0.0377, 0.6715], ["O", 0.839, 0.3649, 0.7038], ["O", 0.1217, 0.6111, 0.4617], ["Y", 0.3852, 0.8898, 0.7716], ["O", 0.2722, 0.2695, 0.4933], ["Ga", 0.6903, 0.8458, 0.7582], ["O", 0.27, 0.4946, 0.8959], ["O", 0.4529, 0.4843, 0.4939], ["O", 0.693, 0.9011, 0.6254], ["Y", 0.8564, 0.3868, 0.5212], ["O", 0.588, 0.2095, 0.7098], ["Y", 0.9227, 0.9335, 0.661], ["Ga", 0.9325, 0.7036, 0.8097], ["Ga", 0.39, 0.3892, 0.9196], ["O", 0.2017, 0.4474, 0.5986], ["O", 0.6294, 0.1321, 0.9821], ["Ga", 0.6228, 0.2398, 0.8068], ["O", 0.0365, 0.0445, 0.8861], ["O", 0.9228, 0.5437, 0.82], ["O", 0.5796, 0.6943, 0.9769], ["Ga", 0.0113, 0.1457, 0.8395], ["Y", 0.3427, 0.3912, 0.5459], ["O", 0.1801, 0.9327, 0.5583], ["Y", 0.1178, 0.9114, 0.8172], ["Y", 0.1021, 0.6521, 0.9037], ["O", 0.7853, 0.2202, 0.4927], ["O", 0.3004, 0.7678, 0.4886], ["O", 0.4307, 0.4559, 0.7225], ["O", 0.5538, 0.8124, 0.5589], ["Y", 0.0918, 0.7162, 0.7123], ["O", 0.4152, 0.5644, 0.5711], ["O", 0.4939, 0.2707, 0.9424], ["O", 0.5231, 0.7879, 0.6678], ["Y", 0.2948, 0.3908, 0.6728], ["Y", 0.3845, 0.8813, 0.898], ["Ga", 0.5539, 0.2967, 0.6118], ["O", 0.0165, 0.0684, 0.703], ["O", 0.7314, 0.9135, 0.7101], ["Y", 0.1781, 0.1086, 0.5295], ["Ga", 0.0736, 0.551, 0.5976], ["Ga", 0.1049, 0.842, 0.5974], ["O", 0.0076, 0.2122, 0.5311], ["O", 0.0705, 0.1559, 0.9737], ["Ga", 0.7808, 0.0313, 0.8172], ["O", 0.0345, 0.4754, 0.8942], ["O", 0.6306, 0.1531, 0.6069], ["Ga", 0.1598, 0.3878, 0.8733], ["Ga", 0.1323, 0.1207, 0.9238], ["O", 0.5024, 0.7371, 0.8803], ["O", 0.9779, 0.4768, 0.5607], ["O", 0.7338, 0.6693, 0.6038], ["O", 0.0004, 0.7784, 0.8578], ["Y", 0.7741, 0.8355, 0.5667], ["O", 0.4419, 0.0077, 0.7214], ["O", 0.6105, 0.6229, 0.4623], ["O", 0.1564, 0.6849, 0.5918], ["O", 0.6307, 0.406, 0.6415], ["O", 0.9205, 0.4429, 0.4642], ["Y", 0.4573, 0.6487, 0.7092], ["O", 0.2012, 0.4008, 0.8165], ["O", 0.0107, 0.2601, 0.754], ["O", 0.8008, 0.104, 0.6637], ["O", 0.2448, 0.0867, 0.6565], ["O", 0.7757, 0.5016, 0.9391], ["O", 0.1422, 0.6148, 0.9762], ["O", 0.4688, 0.1756, 0.7949], ["O", 0.1629, 0.1255, 0.8172], ["Y", 0.579, 0.6116, 0.5367], ["Ga", 0.4511, 0.165, 0.7357], ["O", 0.9924, 0.114, 0.6141], ["Y", 0.8525, 0.435, 0.8724], ["O", 0.8427, 0.2982, 0.5904], ["Ga", 0.0923, 0.1342, 0.6575], ["Y", 0.7251, 0.7354, 0.6693], ["Ga", 0.8026, 0.149, 0.6076], ["O", 0.9172, 0.7594, 0.6882], ["Y", 0.6352, 0.4073, 0.7122], ["Y", 0.3163, 0.9035, 0.6711], ["Y", 0.5639, 0.1191, 0.5378], ["Ga", 0.383, 0.6108, 0.8745], ["O", 0.2108, 0.2418, 0.8957], ["O", 0.9436, 0.8543, 0.5969], ["O", 0.0779, 0.5114, 0.7239], ["O", 0.325, 0.4099, 0.9733], ["O", 0.7766, 0.0493, 0.8732], ["O", 0.9662, 0.2976, 0.8433], ["Ga", 0.5239, 0.8497, 0.6145], ["O", 0.2059, 0.9558, 0.7582], ["Y", 0.8758, 0.8929, 0.9017]]}, "definitions": "The barrier for holes is the channel's valence edge less the insulator's, and that for electrons is the insulator's conduction edge less the channel's. By our own rule, the glass's valence edge passes over one filled level for every 20 anions, which in oxides usually puts it 0.2 to 0.7 eV under the highest, and with nitrogen can put it further. Its conduction edge passes over up to as many empty levels that are spread over fewer than ten atoms.", "run_times": ["r²SCAN and HSE06 on the channel's crystal in our DFT code (8 atoms): 44 s on 16 vCPUs (Intel Xeon).", "melt, quench and vibrations of the glass with PET-MAD, 6 runs (105 atoms): 2,072 to 2,583 s each on 4 vCPUs (AMD EPYC).", "r²SCAN relaxation of the glass in our DFT code, 6 runs (105 atoms): 153 to 570 s each on 16 vCPUs (AMD EPYC, Intel Xeon).", "levels of the glass in our DFT code, once with HSE06 and twice with dielectric-dependent PBE0, 6 runs (105 atoms): 259 to 563 s each on 16 vCPUs (AMD EPYC, Intel Xeon).", "melt and quench of the insulator on the channel with PET-MAD, 10 runs (234 atoms): 1,064 to 2,291 s each on 16 vCPUs (AMD EPYC).", "r²SCAN relaxation of the stack in our DFT code, 10 runs (234 atoms): 254 to 407 s each on 16 vCPUs (AMD EPYC, Intel Xeon)."]}